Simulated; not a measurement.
{"formula": "CdCr2S4", "space_group": "Fd-3m", "property": "the electronic and static permittivities, Born charges and optical vibrations at Γ", "method": {"name": "the dielectric response, starting from the crystal as relaxed in r²SCANh", "program": "our DFT code", "run_in": "r²SCAN, with HSE06's ε∞", "as_run": ["A magnet's response isn't set up here in r²SCANh, so the crystal was relaxed again in r²SCAN. Its cell is then 0.2% larger, and its gap on the k-mesh is 1.31 eV."], "in_general": "Perturbation theory gives the electronic permittivity and, except in most magnets, the Born charges. Where it can't take the ground state's functional, another stands in. Harmonic vibrations give the ions' part. Against measurements, r²SCAN's electronic permittivity was typically 5% off (HSE06's 2%), at worst 31% high or 66% low, and the top frequency 3%. Across 120 crystals, r²SCAN's static permittivity was typically 4% off below 20, and 21% above. Our DFT code gives the electrons' response and force constants. A repeat uses VASP. Our own scripts take slopes where runs give only forces or Berry phases, impose symmetry and sum rules, find the modes, and apply Gonze and Lee's formulas.", "caveats": ["Our DFT code calculated the vibrations at Γ and the Born charges in r²SCAN, from the forces and the Berry phases with atoms moved, for the relaxed crystal, in its magnetic order. Perturbation theory here doesn't take that functional with spin, so the electronic permittivity is HSE06's, on the same structure. In our tests HSE06's electronic permittivity was 5% below the measured one in MnO, and 7 to 25% below PBEsol+U's in four oxides."]}, "notes": ["A magnet's response isn't set up here in r²SCANh, so the crystal was relaxed again in r²SCAN. Its cell is then 0.2% larger, and its gap on the k-mesh is 1.31 eV.", "Our DFT code calculated the vibrations at Γ and the Born charges in r²SCAN, from the forces and the Berry phases with atoms moved, for the relaxed crystal, in its magnetic order. Perturbation theory here doesn't take that functional with spin, so the electronic permittivity is HSE06's, on the same structure. In our tests HSE06's electronic permittivity was 5% below the measured one in MnO, and 7 to 25% below PBEsol+U's in four oxides."], "structure": {"origin_choice": 2, "cell": {"a": 10.278}, "sites": [["Cd", "8a", 0.125, 0.125, 0.125], ["Cr", "16d", 0.5, 0.5, 0.5], ["S", "32e", 0.265, 0.265, 0.265]], "relaxed_in": "r²SCANh", "starting_structure": "a measured one from the Crystallography Open Database"}, "values": {"electronic_permittivity": "7.31 (in HSE06, on the structure from r²SCAN)", "static_permittivity": 10.3, "refractive_index": "2.704 (in HSE06, on the structure from r²SCAN)", "birefringence": "0 (in HSE06, on the structure from r²SCAN)", "lowest_optical_vibration_at_Γ_in_cm⁻¹": "96 (in r²SCAN)", "highest_vibration_at_Γ_without_the_longitudinal_shift_in_cm⁻¹": "387 (in r²SCAN)", "highest_vibration_at_Γ_with_the_longitudinal_shift_in_cm⁻¹": 387}, "notes_on_the_results": {"notes": ["Electronic permittivity ε∞, with the ions held: 7.31. Well below the gap and above the vibrations, the mean gives a refractive index of 2.704.", "Born charges in e, as means over directions: Cd +2.29, Cr +2.28 (principal values +1.49, +1.49 and +3.88), S −1.72.", "Static permittivity, with the ions free and the cell held: 10.3. Of the 3.01 that the ions add to the mean, 1.77 comes from the vibration at 312 cm⁻¹ (kinetic energy 51% Cr and 49% S), 0.66 from that at 103 cm⁻¹ (53% Cd, 24% S and 23% Cr) and 0.36 from that at 367 cm⁻¹ (66% S and 33% Cr). The polar vibrations' mean frequency, weighted by what each adds and taken over inverse squares, is 185 cm⁻¹.", "Optical vibrations at Γ, without the longitudinal shift, in cm⁻¹: 96 (×3), 103* (×3), 131 (×3), 207 (×2), 231 (×3), 246* (×3), 251 (×2), 274 (×3), 292 (×2), 294 (×3), 304, 312* (×3), 340 (×3), 367* (×3), 376, 387. Those marked * are infrared-active. The lowest one's kinetic energy is 92% Cd, and the highest one's 100% S. With the field that a long polar wave brings, the polar vibrations reach 384 cm⁻¹ at most, so the highest frequency is still the 387 of one that isn't polar.", "For comparison, the crystal was relaxed again and calculated wholly in PBEsol, with a U of 2.8 eV on Cr. Its volume there is 1.7% smaller. That gives a mean electronic permittivity of 9.35 and a static one of 11.6, with the lowest vibration at 95 cm⁻¹."]}, "run_times": {"this_calculation": ["Our DFT code, r²SCAN single point, 2 runs (14 atoms, spin-polarised): 22 s (4×4×4 k-mesh) and 29 s (5×5×5 k-mesh) on 4 vCPUs (Intel Xeon).", "Our DFT code, r²SCAN relaxation (14 atoms, 4×4×4 k-mesh, spin-polarised, 4 steps): 20 s on 16 vCPUs (Intel Xeon).", "Our DFT code, r²SCAN single point with band energies (14 atoms, 5×5×5 k-mesh, bands at 22 k-points, spin-polarised): 19 s on 16 vCPUs (Intel Xeon).", "Our DFT code, r²SCAN single point with band energies (14 atoms, 5×5×5 k-mesh, bands at 9 k-points, spin-polarised): 39 s on 4 vCPUs (Intel Xeon).", "Our DFT code, r²SCAN finite-difference Γ-point phonons with their ground state (14 atoms, 5×5×5 k-mesh, spin-polarised): 81 s on 16 vCPUs (Intel Xeon).", "Our DFT code, r²SCAN single point with Berry-phase polarisation, 2 runs (14 atoms, 5×5×5 k-mesh, spin-polarised): 54 s to 1.9 min each on 4 vCPUs (Intel Xeon).", "Our DFT code, r²SCAN single point with Berry-phase polarisation, 3 runs (14 atoms, 5×5×5 k-mesh, spin-polarised): 52 to 70 s each on 16 vCPUs (Intel Xeon), summing to 3.1 min.", "Our DFT code, HSE06 single point (14 atoms, 3×3×3 k-mesh, spin-polarised): 89 s on 16 vCPUs (Intel Xeon).", "Our DFT code, HSE06 DFPT permittivity and Born charges with their ground state (14 atoms, 3×3×3 k-mesh, 6×6×6 k-mesh for the field's response in a reduced basis, 2×2×2 k-mesh for the exact exchange in that response, spin-polarised): 9.0 min on 32 vCPUs (Intel Xeon).", "Our DFT code, PBEsol+U single point, 2 runs (14 atoms, spin-polarised): 13 s (4×4×4 k-mesh) and 16 s (5×5×5 k-mesh) on 4 vCPUs (Intel Xeon).", "Our DFT code, PBEsol+U relaxation (14 atoms, 4×4×4 k-mesh, spin-polarised, 4 steps): 45 s on 4 vCPUs (Intel Xeon).", "Our DFT code, PBEsol+U single point with band energies, 3 runs (14 atoms, 5×5×5 k-mesh, spin-polarised): from 21 s (bands at 6 k-points) to 36 s (bands at 21 k-points) on 4 vCPUs (Intel Xeon), summing to 81 s.", "Our DFT code, PBEsol+U DFPT Γ-point phonons, permittivity and Born charges with their ground state (14 atoms, 5×5×5 k-mesh, 8×8×8 k-mesh for the field's response in a reduced basis, spin-polarised): 4.5 min on 16 vCPUs (Intel Xeon).", "Together these used 8.2 vCPU-hours."]}}